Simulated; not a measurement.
{"film": "amorphous In–Ga–Zn oxide (In:Ga:Zn = 1:3:6)", "defect": "an added water molecule", "series": "Water molecules in amorphous In–Ga–Zn oxide (In:Ga:Zn = 1:3:6), from site to site", "method": "Plane-wave PAW DFT in our DFT code, at the one k-point (¼, ¼, ¼) and at the film's own fixed lattice. r²SCAN found the structures, with the middle of a smooth cutoff at 330 eV in the searches and then at 540 eV. HSE06, DD-PBE0 and HISS are single points at those structures, at 510 eV. DD-PBE0 has 1/ε∞ = 0.288 of exact exchange, by the film's calculated ε∞, and HISS is a double range-separated hybrid. An even number of electrons was relaxed without spin, and then tested for a lower magnetic state in r²SCAN, but not in the hybrids. \"HSE06, relaxed\" is no single point, but has each structure converged again in HSE06. At each charge DFT relaxed starting structures about the site. Where a first round of those gave a form of the wanted sort, with an even number of electrons, a learned potential proposed more. The lowest form of that sort was taken, which needn't be the lowest in the cell. Where hops were searched, it then settled, step by step, into any lower minimum that it reaches with its charge kept, either over less than 0.2 eV or, if that minimum is no hop away, by a way no higher than its lowest hop. The film wasn't annealed about it. Only the neutral molecule was searched, whole or split into two hydroxyls. For those, each H in turn was also tried on every O within 6 Å of the chosen one, so they needn't be neighbours. The first starts lay within about 3.5 Å of the chosen O, and were followed wherever they relaxed to. No dispersion correction was added, which would lower a molecule's energy in the film. Its turning and rattling are treated as harmonic vibrations, which is crude in a wide void. A formation energy counts from the free molecule at rest. The edges are from a 2×2×2 mesh through Γ. Electrons that spread over more than a quarter of the atoms are the band's, and give no value. Atoms' charges and spins, lengths and harmonic wavenumbers are r²SCAN's, the last with all but the defect's own atoms held. A free energy adds the ideal gases, those atoms' modes and an O₂'s spin states, less the chosen O's three modes for each O of the film that those atoms include or replace, and no other change in the film's vibrations or edges. To see whether the glass itself had relaxed, each of r²SCAN's forms was undone and relaxed, which can miss a gain. A form one hop away wasn't, and may include one. It's the end of a hop that was recorded, and others may end lower. In, Ga and Zn count as bonded to O, F or N within 2.65, 2.35 and 2.5 Å, and to Cl within 0.35 more. Two anions are bonded within 2.1 Å, or 2.3 with Cl. A metal's count of O leaves out an added O₂. Its bond to O is broken or made if it passes that length by 0.15 Å on both sides. Coordinates are in Å from the middle of the defect's anions, or from the O that has most of a lone hole, as are a form's distances to the chosen site and to other forms. The film's change leaves out any atom that is added or taken out, with its bonds.", "film's_making": "The film is modelled by 8 cubic, periodic and stoichiometric cells of 154 atoms, with no surface and no hydrogen of their own. A learned potential cooled each from a melt, at 10 K/ps from 1,900 to 700 K, at no pressure. r²SCAN relaxed the cells to zero pressure, though a cube keeps a shear stress of about 1 GPa, and aged them: it put a vacancy (neutral, and +2) or a proton at each O, or a hydride beside each metal atom, relaxed, undid that and relaxed again, and kept any form that was over 0.04 eV lower with no O–O or metal–metal bond. A wider search can still find lower ones. A sputtered or ALD film isn't made so, and its structure may differ.", "known_errors": "At 30 sites of ten such defects in three compositions, r²SCAN's search was repeated with up to twice the starts and other random shakes. Of their 55 forms, 51 kept their energy within 0.05 eV. The other four differed by 0.3 to 0.5 eV (20 to 35% of r²SCAN's mean gap), two each way, so a search can miss a lower form. In cells four times as large, relaxed again in r²SCAN at the lower cutoff and with no new search, 55 formation energies moved by 0.13 eV, and 39 levels by 0.12 (root mean squares; both about 9% of that gap). Those of charged added O, of two holes and of two trapped electrons moved by up to 0.5. At the same structures, 16 r²SCAN levels differed in VASP by 0.04 eV, and 47 formation energies by 0.08 (root mean squares; 3 and 6% of that gap).", "lab_check": "No energy or level of this defect in an amorphous film was compared with a measurement, so those and their trends with composition are unchecked. In crystals, the enthalpies of making Zn(OH)₂, GaOOH and In(OH)₃ from their metals' oxides and water vapour were compared with measured ones, at 298 K and with r²SCAN's harmonic modes. HSE06's were 20% off (0.14 eV for each H₂O; a root mean square), within our bar of 0.2 eV, DD-PBE0's 19%, HISS's 18% and r²SCAN's 6%. HSE06's changes between metals were off by 97% of the measured changes (0.2 eV), which misses our bar of 50%, mostly as it binds GaOOH's water too weakly. The other hybrids' were about as far off, and r²SCAN's by 25%.", "cell": {"atoms": "In7 Ga21 Zn42 O84", "side_Å": 12.47, "film's_density_g/cm³": 5.44}, "site": "cell 4, site 123, an O that was chosen beside its cell's widest void", "cell's_gap_eV": {"r²SCAN": 1.55, "HSE06": 2.72, "DD-PBE0": 3.8, "HISS": 3.62, "HSE06, relaxed": 2.79}, "charges": [{"charge": "0", "starting_structures": "167", "it_is": "two hydroxyls", "its_anions": [{"atom": "O", "its_metals_(and_how_many_O_each_has)": "Zn at 1.93 Å (4 O), Zn at 1.93 Å (4 O)", "Bader_charge_e": -1.27}, {"atom": "O", "its_metals_(and_how_many_O_each_has)": "Ga at 1.86 Å (4 O), Zn at 1.92 Å (4 O)", "Bader_charge_e": -1.3}], "hydrogen": [{"nearest_O_Å": 1.005, "next_O_Å": 1.64, "between_those_O_Å": 2.62, "nearest_O's_metals": "Ga at 1.86 Å (4 O), Zn at 1.92 Å (4 O)", "other_H_Å": 4.107, "Bader_charge_e": 0.63}, {"nearest_O_Å": 0.975, "next_O_Å": 1.86, "between_those_O_Å": 2.79, "nearest_O's_metals": "Zn at 1.93 Å (4 O), Zn at 1.93 Å (4 O)", "other_H_Å": 4.107, "Bader_charge_e": 0.6}], "from_the_chosen_site_Å": 3.81, "film's_change": {"furthest_move": "O by 1.77 Å", "move_over_0.5_Å": "5 O, 2 Ga and 3 Zn", "bonds_broken": "1 In–O, 2 Ga–O and 4 Zn–O", "bonds_made": "1 In–O, 1 Ga–O and 2 Zn–O"}, "atoms_within_3.5_Å_xyz": "Zn -0.17 0.04 -0.98; O 1.33 0.96 -0.19; O -1.33 -0.96 0.19; H 0.93 1.73 0.25; H -2.23 -0.85 -0.24; Zn 2.38 -0.16 0.98; O -1.36 1.55 -1.59; O 0.56 -1.02 -2.39; Ga -1.57 -0.81 2.03; O -1.00 0.79 2.78; O 1.84 -1.86 1.73; O -0.16 3.21 0.51; Ga -1.83 2.73 -0.17", "its_own_atoms'_wavenumbers_cm⁻¹": [3524, 2932, 1296, 986, 897, 812, 612, 510, 386, 367, 223, 163], "formation_energy_eV": {"r²SCAN": -1.87, "HSE06": -1.63, "DD-PBE0": -1.72, "HISS": -2.01, "HSE06, relaxed": -1.61}, "to_add_for_a_free_energy_eV": {"against": "0.01 bar of H₂O"}, "lowest_form_of_the_other_sort": {"it_is": "a whole molecule", "its_anions": [{"atom": "O", "its_metals_(and_how_many_O_each_has)": "Zn at 2.06 Å (5 O)", "Bader_charge_e": -1.26}], "hydrogen": [{"nearest_O_Å": 0.963, "next_O_Å": 2.8, "between_those_O_Å": 3.01, "nearest_O's_metals": "Zn at 2.06 Å (5 O)", "other_H_Å": 1.674, "Bader_charge_e": 0.6}, {"nearest_O_Å": 1.075, "next_O_Å": 1.4, "between_those_O_Å": 2.45, "nearest_O's_metals": "Zn at 2.06 Å (5 O)", "other_H_Å": 1.674, "Bader_charge_e": 0.64}], "from_the_chosen_site_Å": 2.33, "film's_change": {"furthest_move": "Zn by 0.51 Å", "move_over_0.5_Å": "1 Zn", "bonds_broken": "2 In–O and 1 Zn–O", "bonds_made": "1 In–O"}, "its_own_atoms'_wavenumbers_cm⁻¹": [3796, 1866, 1548, 1158, 716, 466, 360, 223, 125], "formation_energy_eV": {"r²SCAN": -1.2, "HSE06": -1.02, "DD-PBE0": -1.06, "HISS": -1.17, "HSE06, relaxed": -0.99}, "to_add_for_a_free_energy_eV": {"against": "0.01 bar of H₂O", "100 °C": 0.77}}}], "two_hydroxyls_over_the_whole_molecule_eV": {"r²SCAN": -0.66, "HSE06": -0.62, "DD-PBE0": -0.67, "HISS": -0.84, "HSE06, relaxed": -0.62}, "notes": ["At charge 0, the film doesn't go back once the defect is undone, but in r²SCAN stays 0.06 eV over where it began."], "note_on_the_runs": "A run of rough relaxations has up to four, with the time of all and the steps of the longest.", "run_times": ["rough r²SCAN relaxations of a search, in our DFT code, 45 runs (154 to 157 atoms): 149 to 2,164 s each on 4 vCPUs (AMD EPYC, Intel Xeon).", "relaxations with a learned potential, and not DFT (157 atoms): 8 s on one shared H100.", "r²SCAN relaxation and single point, in our DFT code, 3 runs (154 to 157 atoms): 159 to 306 s each on 8 vCPUs (Intel Xeon).", "single points in HSE06, DD-PBE0, HISS, with the search for lower states, in our DFT code, 2 runs (157 atoms): 48 to 82 s each on one H100.", "HSE06 relaxation and single point, in our DFT code, 2 runs (157 atoms): 20 to 27 s each on one H100.", "r²SCAN force constants by finite differences, in our DFT code, 3 runs (154 to 157 atoms): 292 to 1,110 s each on 8 vCPUs (AMD EPYC, Intel Xeon).", "the molecule H₂O in each method, with its modes, in our DFT code (3 atoms): 207 s on 8 vCPUs (AMD EPYC 9755).", "rough r²SCAN relaxations of a search, in our DFT code (154 atoms): 46 s on 8 vCPUs (AMD EPYC).", "r²SCAN relaxation and single point, in our DFT code (154 atoms): 20 s on one H200.", "single points in HSE06, DD-PBE0, HISS, with the search for lower states, in our DFT code (154 atoms): 49 s on one H200.", "HSE06 relaxation and single point, in our DFT code (154 atoms): 23 s on one H200.", "single points in r²SCAN, HSE06, DD-PBE0, HISS, with the search for lower states, in our DFT code (154 atoms): 100 s on one H200.", "single points in HSE06, with the search for lower states, in our DFT code (154 atoms): 30 s on one H200."]}